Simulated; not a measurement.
{"material": "amorphous Al₃₉La₃₇Mg₂₄ oxide", "nominal_atomic_percent": {"Al": 16.39, "La": 15.55, "Mg": 10.08, "O": 57.98}, "how_its_cells_were_made": "The learned potential PET-MAD-S 1.6 cooled 6 melts of about 100 atoms (starting temperature 3500 to 3800 K) at 77 to 84 K/ps, with its pressure corrected to DFT's, to 45% of their starting temperature, and then to 300 K in a few ps. VASP, in r²SCAN+rVV10 without spin, then relaxed each glass's atoms and volume at 0 K. Springs kept the hot anions from pairing. So fast a quench leaves more disorder than a real glass has, and the composition may really crystallise or unmix.", "cell": "Number 3 of 6. One cell's values scatter about the glass's.", "atoms_in_the_cell": {"Al": 16, "La": 16, "Mg": 10, "O": 58}, "structure": {"method": "A learned potential's quench, last relaxed in r²SCAN+rVV10 by our DFT code.", "cubic_cell_side_angstrom": 11.216, "positions_angstrom": {"Al": [[10.94, 6.57, 2.69], [6.72, 3.03, 2.18], [4.64, 2.24, 3.58], [3.37, 0.23, 1.89], [0.55, 0.76, 5.36], [9.86, 3.91, 2.16], [7.78, 6.12, 2.29], [4.42, 9.9, 8.18], [11.16, 10.81, 10.78], [6.68, 8.28, 0.44], [5.63, 1.13, 10.93], [3.09, 7.32, 9.49], [4.44, 1.98, 8.53], [9.28, 7.2, 7.06], [0.97, 5.65, 7.89], [0.53, 7.91, 0.07]], "La": [[5.96, 4.77, 4.82], [8.89, 1.77, 11.21], [7.41, 3.25, 7.79], [3.04, 10.27, 4.97], [2.41, 4.16, 2.77], [8.41, 1.36, 4.52], [0.6, 9.03, 7.88], [2.17, 1.99, 10.74], [4.95, 4.71, 0.05], [2.87, 6.53, 5.57], [7.52, 10.77, 8.27], [9.08, 5.39, 10.06], [6.85, 8.43, 5.29], [6.02, 6.87, 8.52], [10.5, 4.3, 5.32], [8.98, 9.69, 2.19]], "Mg": [[2.95, 2.98, 6.48], [3.73, 9.11, 0.29], [11.05, 7.69, 5.0], [0.71, 4.91, 11.16], [4.89, 7.4, 2.82], [0.97, 9.57, 2.61], [1.81, 0.48, 7.74], [0.3, 1.33, 2.41], [5.9, 10.39, 2.96], [9.08, 8.76, 9.81]], "O": [[4.91, 8.98, 4.03], [0.4, 6.48, 1.11], [7.78, 1.15, 6.79], [2.92, 10.05, 7.31], [2.39, 4.14, 0.44], [6.77, 9.78, 1.34], [2.68, 2.09, 8.41], [4.25, 0.1, 0.35], [4.67, 2.49, 10.23], [9.7, 0.47, 2.5], [10.2, 4.04, 0.48], [10.78, 8.26, 3.12], [6.75, 5.03, 9.85], [2.83, 9.79, 2.05], [0.09, 1.17, 0.33], [2.2, 7.91, 10.86], [1.11, 10.84, 9.48], [6.72, 6.73, 3.55], [8.25, 6.06, 7.84], [6.62, 1.71, 1.05], [4.73, 3.27, 2.14], [9.08, 7.52, 5.35], [10.66, 7.73, 9.95], [0.31, 4.99, 9.32], [0.09, 3.36, 2.98], [5.82, 9.28, 7.28], [4.44, 0.51, 3.3], [5.09, 7.62, 0.86], [4.2, 8.71, 9.44], [9.2, 8.8, 7.82], [0.16, 9.5, 0.78], [10.96, 6.59, 6.92], [2.18, 1.24, 5.86], [8.52, 2.88, 2.43], [8.98, 3.21, 9.36], [6.87, 4.75, 1.71], [6.36, 2.47, 3.89], [7.18, 8.43, 9.98], [7.06, 1.1, 9.84], [3.79, 5.98, 3.53], [5.27, 6.43, 6.22], [2.29, 1.6, 1.92], [5.01, 3.04, 7.27], [0.23, 10.89, 6.69], [3.75, 3.3, 4.65], [10.59, 2.03, 5.27], [7.54, 10.33, 4.05], [9.45, 10.62, 10.35], [2.1, 7.04, 8.06], [0.65, 5.96, 4.07], [0.92, 11.12, 3.83], [8.09, 7.32, 1.06], [8.19, 3.94, 5.57], [4.12, 5.96, 9.55], [4.93, 0.29, 8.63], [1.66, 4.62, 6.6], [1.61, 8.44, 5.34], [9.44, 5.56, 2.79]]}}, "density": {"method": "The volume that VASP's r²SCAN+rVV10 gave after the learned potential's quench.", "known_error": "It was 4% from the measured density (root mean square) in 45 oxide glasses and dense films.", "g_per_cm3": 4.5}, "thermal_conductivity": {"method": "Calculated by the harmonic theory of Allen and Feldman, in r²SCAN+rVV10 without spin, by our plane-wave PAW DFT code. That relaxed the cell's atoms again at its volume, to 0.003 eV/Å, and found its force constants by perturbation theory, at 500 eV and Γ. They were interpolated to 4×4×4 wavevectors, with the long-ranged forces of the Born charges. A mode's diffusivity sums its couplings to the others by the heat flux, and we gave that sum's delta function a Gaussian's standard deviation of 1.1 meV, which is four spacings of the lower half of the modes. The modes have Bose–Einstein statistics, and the structure is frozen at every temperature. Anharmonicity, the long free paths of sound waves, any electrons' heat and a film's interfaces are left out.", "known_error": "It usually reads low, and it failed its check on films. For about 55 bulk oxide glasses at room temperature, it gave a median 0.8 of the measured value, and 0.65 to 1.1 for eight in ten. About a quarter of those were measured as diffusivities, which we multiplied by our own heat capacities. For 19 oxide and nitride films the median was 0.8 too, but that range was 0.5 to 1.6, and it predicted the changes between one laboratory's films no better than assuming none. In–Zn and In–Ga–Zn oxides read 0.45 to 0.75, and no oxide of Hf or Zr could be checked. Other temperatures are nearly unchecked, and the cold values can be much lower still, as Si₃N₄'s was at 100 K.", "at_300_k_w_per_m_k": 0.849, "along_x_y_and_z_at_300_k_w_per_m_k": [0.852, 0.809, 0.885], "by_temperature_w_per_m_k": {"100 K": 0.411, "150 K": 0.584, "200 K": 0.706, "250 K": 0.79, "300 K": 0.849, "400 K": 0.921, "500 K": 0.961, "600 K": 0.984}}, "dielectric_response": {"method": "Perturbation theory in r²SCAN+rVV10 by our DFT code, on a shifted 2×2×2 mesh, with the ions' part from the harmonic modes at Γ. One soft mode can dominate that part in a cell.", "known_error": "These weren't themselves checked against measurements. In 356 oxide cells both constants were a median 2% above those of a method in VASP, whose static constant erred by about 25% against measured oxides. That one was 1.6 to 1.8 times too high for five of nine films with much La or Zr, and only 0.4 to 0.6 of the four highest measured constants, those of Nb₂O₅, SrTa₂O₆, LaLuO₃ and a bismuth borate.", "electronic_dielectric_constant": 3.38, "static_dielectric_constant": 16.5, "mean_born_charges_e": {"Al": 2.56, "La": 3.92, "Mg": 2.0, "O": -2.13}}, "run_times": ["r²SCAN+rVV10 relaxation, perturbation theory with a field and Allen–Feldman sums in our DFT code (100 atoms): 533 s on 16 vCPUs (AMD EPYC)."]}